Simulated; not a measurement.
{"formula": "HgSO4", "space_group": "Pmn2_1", "property": "relaxed structure and ground state", "method": {"name": "rVV10", "program": "VASP 6.6.1", "in_general": "The crystal is relaxed with density functional theory in VASP, a plane-wave PAW code, using rVV10, a nonlocal van der Waals functional, with spin. DFT starts from a learned potential's guess (PET-MAD or PET-OMat) where that lies near the starting structure, and from the starting structure too where the guess goes far. A few collinear magnetic orders are tried wherever a moment survives, and the relaxation keeps the starting symmetry unless such an order lowers it. All this is at 0 K, for perfectly ordered crystals, without zero-point energy, spin–orbit coupling or a Hubbard U. VASP gives the energies, forces and stresses, and our own optimiser moves the atoms and the cell, with the stress corrected for the finite cutoff."}, "values": {"volume_Å3_per_atom": 13.24, "density_g_per_cm3": 6.2, "formation_energy_eV_per_atom": -1.06, "band_gap_eV": 1.21, "least_direct_gap_eV": 1.56, "magnetic_order": "none"}, "structure": {"cell": {"a": 6.714, "b": 4.833, "c": 4.898}, "sites": [["Hg", "2a", 0, 0.1801, 0], ["S", "2a", 0, 0.6755, 0.4883], ["O", "2a", 0, 0.3684, 0.4398], ["O", "2a", 0, 0.7161, 0.7913], ["O", "4b", 0.177, 0.8115, 0.3517]], "relaxed_in": "rVV10", "starting_structure": "a measured one from the Crystallography Open Database", "before_relaxation": {"space_group": "Pmn2_1", "cell": {"a": 6.572, "b": 4.778, "c": 4.812}, "sites": [["Hg", "2a", 0, 0.1724, 0], ["S", "2a", 0, 0.6745, 0.4944], ["O", "2a", 0, 0.3709, 0.432], ["O", "2a", 0, 0.7124, 0.7893], ["O", "4b", 0.1791, 0.8104, 0.3561]]}}, "measured": ["Measured at an unlisted temperature: a = 6.572 Å, b = 4.778 Å and c = 4.812 Å (Zeitschrift für Kristallographie 153, 121, 1980; COD 8103528). The relaxed volume is 5.2% larger. In the measured cell, the relaxed fractional coordinates put every atom within 0.05 Å of its measured place."], "notes_on_the_results": {"notes": ["Relaxed HgSO₄: space group Pmn2_1, 12 atoms in the primitive cell, 13.24 Å³ per atom, 6.20 g/cm³", "Neighbours: Hg has 7 O at 2.29 to 2.79 Å [1 more O at 2.89 Å]. S has 4 O (2 at 1.50 and 2 at 1.51 Å). O1 has 1 S at 1.50 Å and 1 Hg at 2.34 Å (S–O–Hg 122°). O2 has 1 S at 1.50 Å and 2 Hg at 2.46 and 2.79 Å. O3 has 1 S at 1.51 Å and 2 Hg at 2.29 and 2.75 Å.", "Formation energy: −1.060 eV per atom, from bcc Hg (space group Im-3m; rVV10 puts this form 18 meV per atom lower than α-Hg), orthorhombic S₈ (space group Fddd) and O₂ molecules.", "Magnetism: no moments survive from a start with parallel spins.", "Band gap (rVV10): 1.21 eV, indirect, from the zone-boundary point k = (0.5, 0, 0.5) to Γ. The least direct gap is 1.56 eV, at Γ. Here k is in the reciprocal axes of the conventional cell."]}, "run_times": {"this_calculation": ["VASP, rVV10 single point (12 atoms, 36 k-points, spin-polarised, light settings): 51 s on 16 vCPUs (AMD EPYC).", "The learned potential PET-OMat, finite-difference Hessian to precondition DFT's relaxation, 2 runs (12 atoms): 9 to 10 s each on 4 vCPUs (AMD EPYC).", "VASP, rVV10 relaxation, 2 runs (12 atoms): 2.4 min (36 k-points, 5 steps) and 3.0 min (108 k-points, 3 steps) on 16 vCPUs (AMD EPYC).", "VASP, rVV10 single point with band energies (12 atoms, 72 k-points, bands at 141 k-points): 2.1 min on 16 vCPUs (AMD EPYC).", "Together these used 2.3 vCPU-hours."]}}